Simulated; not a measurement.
{"formula": "CaAg2Au9", "space_group": "R-3m", "property": "orbital make-up of the electronic states", "method": {"name": "r²SCAN, with Löwdin's projections of the states", "program": "our DFT code", "known_error": "In our tests on 61 crystals, our DFT code and VASP agreed within 0.05 eV on a centre and 1 point on a share nine times in ten, but another choice of orbitals often changes a share by 10 to 60% of itself, and typically moves a centre by 0.1 eV, or by 0.3 for an early metal's d and 0.7 for a metal's p."}, "notes": ["Our DFT code projects the states on free atoms' orbitals, made orthogonal by Löwdin's method, and our own script averages over energy, so counts and shares are approximate.", "A shell's centre is the mean energy of the middle 80% of its filled states, over all its element's atoms, and its marks are the means around their 10% and 90% points. Its count includes its share of the bonds, so a formally empty shell has one too.", "Energies are from the Fermi level, and states are counted down to −12 eV. A shell may have gaps between its marks, so its centre is a mean and needn't be a level. Weight in a distant band can pull a mark far out, and the centre too.", "Densities of states are of both spins, and are converged to about 5%, except beside narrow peaks and in dips. Those at the Fermi level are averaged over about 0.1 eV, so beside a steep edge they take in its tail.", "The empty d shell of Ca is projected on for the shares, and not for the counts.", "The d shell of Ca is wide enough to take in part of the neighbours' states, so its weight at the Fermi level can be too high.", "These states are calculated without spin–orbit coupling, which would split Au 5d."], "caution": "Some of these results are doubtful; see the notes after them.", "values": {"filled_shells": {"Ag 4d": {"electrons_per_atom": 9.9, "centre_eV": -4.17, "lower_mark_eV": -5.4, "upper_mark_eV": -3.1}, "Au 5d": {"electrons_per_atom": 9.8, "centre_eV": -4.54, "lower_mark_eV": -6.4, "upper_mark_eV": -2.6}}, "states_at_the_fermi_level_per_eV_per_atom": 0.28, "mean_states_per_eV_per_atom_in_ranges_from_the_fermi_level": {"−1.5 to 0 eV": 0.24, "−0.3 to 0 eV": 0.27, "0 to 0.3 eV": 0.29, "0 to 1.5 eV": 0.34}, "shares_at_the_fermi_level_percent": {"Au 5d": 23, "Ca 3d": 7, "Ag 4d": 2, "the rest": 68}, "states_at_the_fermi_level_per_eV_per_atom_of_its_element": {"Ca 3d": 0.25, "Ag 4d": 0.027, "Au 5d": 0.087}}, "structure": {"cell": {"a": 5.506, "c": 27.132}, "sites": [["Ca", "3a", 0, 0, 0], ["Ag", "6c", 0, 0, 0.152], ["Au", "3b", 0, 0, 0.5], ["Au", "6c", 0, 0, 0.3335], ["Au", "18h", 0.1646, 0.8354, 0.2476]], "relaxed_in": "r²SCAN", "starting_structure": "a calculated one from the Alexandria database"}, "ground_state": {"method": "r²SCAN", "program": "our DFT code", "energy_above_hull_meV_per_atom": 52, "magnetic_order": "none"}, "notes_on_the_results": {"notes": ["Within 1.5 eV of the Fermi level the density of states, per eV and atom and averaged over about 0.1 eV, is highest (0.41) at +1.30 eV. Within 1.5 eV of the Fermi level it is lowest (0.19) at −0.85 eV.", "The rest of the states lies in shells that aren't named, such as most elements' outer s, or in no orbital, as between the atoms. At the Fermi level it is so large that the named shells are a poor description. Most metals' empty p shells aren't projected on, so their neighbours' counts and shares take in part of that weight."]}, "run_times": {"this_property": ["Our DFT code, r²SCAN single point with density of states, 2 runs (12 atoms, 8×8×8 k-mesh, 14×14×14 k-mesh for the density of states): 35 to 43 s each on 16 vCPUs (AMD EPYC).", "Of these, the runs added for the analysis of the shells (methods run: r²SCAN) used 9.3 vCPU-minutes.", "Of these, the runs added for the analysis of the Fermi level (methods run: r²SCAN) used 11 vCPU-minutes.", "A calculation may also rest on runs that weren't added for it."]}}